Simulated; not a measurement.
{"formula": "LiYZnP2", "space_group": "P3m1", "property": "refractive index and optical absorption", "method": {"name": "r²SCAN by independent particles, moved to HSE06's gap, without excitons, local fields, phonons or spin–orbit coupling", "program": "dft", "known_error": "In our tests on 54 crystals with direct gaps over 1.2 eV, it missed the refractive index measured below the gap by 3% on average, while Abbe numbers were about a quarter too high, and absorption near the edge was often only half the measured."}, "notes": ["The onsets share the error of HSE06's gap. In our tests on 150 semiconductors to which it gave 1 to 4 eV, HSE06 missed the measured gap by 0.3 eV on average, and was up to about 1 eV too narrow in ionic ones."], "structure": {"cell": {"a": 4.027, "c": 6.579}, "sites": [["Li", "1a", 0, 0, 0], ["Y", "1b", "1/3", "2/3", 0.3602], ["Zn", "1c", "2/3", "1/3", 0.7536], ["P", "1a", 0, 0, 0.6219], ["P", "1c", "2/3", "1/3", 0.1213]], "relaxed_in": "r²SCAN", "starting_structure": "a calculated one, made by putting other elements into a structure from the Materials Project or the Crystallography Open Database and relaxing it with the learned potential PET-OMat"}, "values": {"refractive_index_at_long_wavelengths": 3.24, "electronic_permittivity": 10.5, "refractive_index_at_589_nm": 4.13, "refractive_index_at_589_nm_by_polarisation": {"across c": 4.09, "along c": 4.19}, "birefringence_at_long_wavelengths": 0.032, "birefringence_at_589_nm": 0.103, "abbe_number": null, "onset_of_direct_absorption_at_1_per_μm_eV": 2.17, "onset_above_band_gap_eV": 1.1, "onset_of_direct_absorption_at_10_per_μm_eV": 2.29, "direct_absorption_at_589_nm_per_μm": 0, "efficiency_of_an_ideal_solar_cell_0.5_μm_thick_by_direct_absorption_percent": 7.5}, "ground_state": {"method": "r²SCAN", "program": "dft", "energy_above_hull_meV_per_atom": 31, "magnetic_order": "none"}, "notes_on_the_results": {"notes": ["Every transition is moved up by 0.41 eV, which makes the least direct gap 2.17 eV, as in HSE06. The band gap in HSE06 is 1.07 eV, and without phonons nothing is absorbed between the two.", "The transition across r²SCAN's least direct gap, at L, is allowed: its Kane energy 2|p|²/m is 1.74 eV, as a mean over polarisations (2.6 across c and 0.00 along c). Another strong transition lies only 0.13 eV higher, and isn't counted.", "The polarisations' onsets lie close together: their spread, from where one reaches 1 per μm to where all do, is 0.06 eV.", "Up to 9 eV, the mean ε₂, smoothed by 0.1 eV, has peaks of 13 at 2.9 eV and 15 at 3.9 eV.", "The mean index rises by 0.5969 from 656 to 486 nm, for an Abbe number of 5.3, which doesn't count, since the crystal absorbs at or near those wavelengths.", "Sunlight (AM1.5G) offers 44.9 mA/cm² above the band gap of 1.07 eV, of which a film 500 nm thick on a mirror, with no reflection at its front, absorbs 11.0 by direct transitions. With only the radiative loss of a perfect absorber with that gap, a film's efficiency would be 7.5%. With so indirect a gap a real film also absorbs with a phonon's help, as silicon does, and could be far more efficient.", "The remaining notes are on the crystal's structure and ground state.", "At its size, the gap in r²SCAN is typically 20 to 40% too narrow, by our tests, and can be under half the real one."]}, "run_times": {"this_property": ["HSE06 single point with band energies (5 atoms, 196 k-points, bands at 2 k-points): 20 s on 16 vCPUs (Intel Xeon).", "r²SCAN single point with independent-particle optics (5 atoms, 450 k-points, 42 bands, k·p interpolation between the k-points): 31 s on 4 vCPUs (Intel Xeon).", "r²SCAN single point with independent-particle optics (5 atoms, 450 k-points, 1 k-point for the optics, 14 empty bands): 14 s on 4 vCPUs (Intel Xeon).", "Together these used 8.3 vCPU-minutes."]}}